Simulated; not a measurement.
{"material": "AgIn₂ with Au on 2 of 8 Ag sites", "family": "alloyed compounds of solder joints and wire bonds", "design": {"compound": "AgIn2", "pad_additive": "Au", "pad_percent": 30, "solder_additive": "none", "solder_percent": 20}, "formula": "Ag3AuIn8", "started_from": "a measured structure of the plain compound (Havinga et al., Journal of the Less Common Metals, 1972; Crystallography Open Database 1509415)", "space_group_of_that_start": "I4/mcm", "method": "r²SCAN, at 0 K, with the cell and atoms relaxed and without spin–orbit coupling", "check_against_measurements": {"summary": "For plain compounds the change of volume passed its check against diffraction, where differences between two missed by 1.6 percentage points (root mean square, 106 crystals), or 2.1 for those of Fe and Co (19). So did an additive's effect on it in alloys without Fe or Co, missing by 0.8 in 10 series. The heat was compared with calorimetry on 52 crystals, and on 11 additions, whose effects it missed by 3.7 kJ for each mole of atoms, against a bar of 2.5, and the energy above rivals is unchecked.", "properties": {"change of volume": {"bar": "missed, with an error in an additive's effect of 1.01 percentage points in alloys with Fe or Co, the only ones that missed, against a bar of 1 and 1.7 for predicting no change", "least_change_taken_as_resolved": "2.2 percentage points"}, "heat of reaction": {"bar": "missed, with an error in a change of 11 kJ for each mole of atoms, against a bar of 8 and 27 for predicting no change", "least_change_taken_as_resolved": "11.1 kJ/mol of atoms"}}}, "warnings": "The compound is in the lowest of the ordered structures that were tried, which isn't always the one that is known, and it may form only when hot or under pressure. Most measured compounds of Cu, Ni, Fe and Co give out more heat than is calculated, so a positive heat needn't mean that one doesn't form. The rivals are the elements and a list of binary compounds, calculated in the same way, with no solid solutions or ternary compounds. Phonons aren't tested.", "volume_change_on_forming_from_the_solid_elements_percent": -4.12, "heat_of_formation_kJ_per_mole_of_atoms": -8.28, "energy_above_its_rivals_kJ_per_mole_of_atoms": 2.41, "rivals_lowest_mixture_by_shares_of_the_atoms": {"AgIn2": 0.75, "AuIn2": 0.25}, "largest_move_of_an_atom_on_relaxing_angstrom": 0.05, "largest_strain_of_the_cells_shape_percent": 0.5, "passes_the_test_of_stability": true, "test_of_stability": "On relaxing, no atom moves by over 0.6 Å and the cell's shape strains by at most 12%. The crystal also lies at most 5 kJ for each mole of atoms above its rivals, or, if the compound without additives already lies above its own rivals, at most 5 kJ more than that.", "volume_cubic_angstrom_per_atom": 22.339, "density_g_per_cm3": 8.915, "structure_before_relaxing": {"cell_angstrom": [[-4.8915, 5.6499, 4.8915], [4.8915, -5.6499, 4.8915], [4.8915, 5.6499, -4.8915]], "symbols": ["Ag", "Ag", "In", "In", "In", "In", "Ag", "Au", "In", "In", "In", "In", "Ag", "Ag", "In", "In", "In", "In", "Au", "Ag", "In", "In", "In", "In"], "fractional_positions": [[0.0, 0.75, 0.25], [0.75, 0.75, -0.0], [0.5313, 0.9063, 0.125], [0.9687, 0.0937, 0.375], [0.375, 0.0937, 0.4687], [0.125, 0.9063, 0.0313], [0.5, 0.75, 0.75], [0.25, 0.75, 0.5], [0.0313, 0.9063, 0.625], [0.4687, 0.0937, 0.875], [0.875, 0.0937, 0.9687], [0.625, 0.9063, 0.5313], [0.25, 0.25, -0.0], [-0.0, 0.25, 0.75], [0.7813, 0.4063, 0.875], [0.2187, 0.5937, 0.125], [0.625, 0.5937, 0.2187], [0.375, 0.4063, 0.7813], [0.75, 0.25, 0.5], [0.5, 0.25, 0.25], [0.2813, 0.4063, 0.375], [0.7187, 0.5937, 0.625], [0.125, 0.5937, 0.7187], [0.875, 0.4063, 0.2813]]}, "structure_after_relaxing": {"cell_angstrom": [[-4.868, 5.6613, 4.8635], [4.868, -5.6613, 4.8635], [4.868, 5.6613, -4.8635]], "symbols": ["Ag", "Ag", "In", "In", "In", "In", "Ag", "Au", "In", "In", "In", "In", "Ag", "Ag", "In", "In", "In", "In", "Au", "Ag", "In", "In", "In", "In"], "fractional_positions": [[-0.00305, 0.75, 0.24695], [0.75, 0.75, 0.0], [0.53062, 0.90652, 0.12746], [0.96937, 0.09683, 0.37589], [0.37543, 0.09191, 0.46733], [0.1247, 0.90123, 0.02592], [0.50305, 0.75, 0.75305], [0.25, 0.75, 0.5], [0.03062, 0.90317, 0.62411], [0.46937, 0.09348, 0.87254], [0.8753, 0.09877, 0.97408], [0.62457, 0.90809, 0.53267], [0.25, 0.25, 0.0], [0.00305, 0.25, 0.75305], [0.77906, 0.40317, 0.87254], [0.22094, 0.59683, 0.12746], [0.6247, 0.59877, 0.22347], [0.3753, 0.40123, 0.77653], [0.75, 0.25, 0.5], [0.49695, 0.25, 0.24695], [0.27906, 0.40652, 0.37589], [0.72094, 0.59348, 0.62411], [0.12457, 0.59191, 0.71648], [0.87543, 0.40809, 0.28352]]}, "additives_sites": "One ordered arrangement, the lowest that the learned potential PET-MAD found on relaxing candidates. It also gave the starting volume.", "unused_percentage": "Where the design's additive is \"none\", nothing is added, and the percentage beside it has no effect.", "run_times": ["search of arrangements with the learned potential PET-MAD (24 atoms): 30 s on 16 vCPUs (AMD EPYC).", "r²SCAN relaxation of the cell, 2 runs (24 atoms): 114 to 438 s each on 16 vCPUs (AMD EPYC, Intel Xeon).", "r²SCAN bands in the DFT code (24 atoms): 40 s on 16 vCPUs (AMD EPYC)."]}